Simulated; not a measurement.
{"subject": "Diffusion of one Mo adatom on Cu(111) with Ge in a quarter of its top layer", "series": ["Adatoms on Cu(111) with Ge in a quarter of its top layer, in which the adatom changes", "Mo adatoms on Cu(111), with a solute in a quarter of its top layer, in which the solute changes"], "substrate": "The cell has Cu₆₀Ge₄ and one adatom, in 10.07 × 10.07 Å at 60°, and is 21.7 Å high. It was cut from the fcc crystal (a = 3.561 Å in r²SCAN+rVV10), with close-packed rows along x, and its lowest 32 atoms are held. The added element's arrangement is a chosen model, p(2×2), and wasn't compared with others, such as mixed, clustered or misfitted ones. The clean slab was relaxed in each semilocal method, also from one random shake, which found nothing lower by over 0.02 eV. No other reconstruction was tried, whatever the real face does.", "method": {"r²SCAN+rVV10": "Plane-wave PAW in our DFT code, with a cutoff of 450 eV (the middle of a smooth one), 3 × 3 k-points centred on Γ, Gaussian smearing of 0.15 eV extrapolated to zero, and a dipole correction. Spin is collinear, with a free moment. Each site and saddle is converged to 0.03 eV/Å on DFT's own forces, and each saddle's DFT curvature along its path is negative or nearly zero, unless a doubt says otherwise. Forces had an SCF tolerance of 1e-6 eV an atom, which is looser than the default. Each energy had the default, and the program's search for lower electronic states.", "PBEsol": "Converged in the same way at its own lattice constant (+0.1%), with a cutoff of 420 eV. Its points began at r²SCAN+rVV10's, and it had no search of its own for other sites or paths.", "RPBE": "Converged in the same way at its own lattice constant (+3.2%), with a cutoff of 420 eV. Its points began at r²SCAN+rVV10's, and it had no search of its own for other sites or paths.", "search": "The learned potential PET-MAD-S v1.6.0 and then PET-OMat-S v1.0.0, corrected to this case's 29 r²SCAN+rVV10 points, proposed the structures. From 10 unlike places it found 2 sites and traced 3 paths between sites, and 6 exchanges with one surface atom, of which DFT followed the lowest if it came within about 0.6 eV of the hops. Every energy here is DFT's, but which sites a saddle joins, and the stability of each point in other directions, rest on that corrected potential. An exchange that DFT didn't follow can still end far below the adatom's lowest site.", "left_out": "The energies have no zero-point or thermal part, and no spin–orbit coupling. The cell is neutral, and the surface has no defects but those named."}, "known_errors": ["No measurement on a strained, capped, alloyed or partly covered metal was compared. Against 87 measured barriers on flat faces, mostly of metals, r²SCAN+rVV10's median error is 26% (0.08 eV), more often too high than too low, which misses our mark of 20%. Between cases that share an adatom or a substrate and differ by over 0.1 eV, it has the right order in 169 of 186 pairs, with a mean error of 47% of the mean difference. The measurements have errors too, and those of different laboratories sometimes differ severalfold. On the 67 that all three have, the median errors are 25% in r²SCAN+rVV10, 26% in PBEsol and 19% in RPBE.", "Against 26 measured adsorption energies of metal atoms, nearly all on metals, r²SCAN+rVV10's median error is 26% (0.53 eV; always guessing the measured median gives 15%), and it binds too strongly in 21. That misses our mark of 10%.", "A harder search from other starts, begun on another potential, was made for 24 random cases of this sort. It changed none of 31 barriers by over 0.03 eV, and 2 more had a value in only one of the searches. Rearranged structures are only met by chance, and it met one over 0.1 eV below the usual search's lowest in 1 of those cases. In one its lowest site was 1.6 eV (20%) higher.", "In 15 random cases on flat metals, two more layers with a finer k-mesh and more vacuum changed barriers by a mean of 0.01 eV (2% of their mean size) and at most 0.03 eV, and adsorption energies by a mean of 0.04 eV (1% or less of their mean size) and at most 0.14 eV. In 1 case the larger cell gave no barrier. In one more the two cells' lowest sites were unlike structures, 2.8 eV apart.", "In 11 random cases on flat metals, a wider cell changed barriers by a mean of 0.01 eV (3% of their mean size) and at most 0.07 eV, and adsorption energies by a mean of 0.04 eV (1% of their mean size) and at most 0.11 eV. In one more the two cells' lowest sites were unlike structures, 1.1 eV apart."], "meanings": "An adsorption energy is from the clean slab and the free atom, and is negative where the atom binds. A barrier for hopping is the highest saddle on the lowest route that was found from the adatom's lowest site to a copy of it, less that site's energy. A structure counts as rearranged, and not as a site, if an atom of the slab has left its place, or if the adatom lies over 2 Å below where it would touch the slab from above (by covalent radii).", "energies_eV": {"barrier for hopping, in the easiest direction": {"r²SCAN+rVV10": 0.069, "PBEsol": 0.108, "RPBE": 0.123}, "adsorption energy": {"r²SCAN+rVV10": -2.265, "PBEsol": -2.716, "RPBE": -1.874}}, "agreement_between_methods": ["The barrier for hopping spans 0.054 eV among these 3 methods, or 54% of their mean size.", "The adsorption energy spans 0.842 eV among these 3 methods, or 37% of their mean size.", "They agree on the sign of each energy that more than one of them gives."], "second_code": "r²SCAN+rVV10 single points in VASP, on our DFT code's structures in that functional, at 600 eV and with its own PAW datasets, put the barrier for hopping in the easiest direction at 0.069 eV. That is -0.000 eV (-1%) from our DFT code's, and VASP's largest force on a free atom is 0.02 eV/Å.", "rates_per_second": {"about": "At 25, 100, 250 and 400 °C, for crossing one copy of that saddle from the site that its barrier counts from, by transition-state theory with no tunnelling or recrossing. Every method takes r²SCAN+rVV10's prefactors, which treat the adatom alone, on a held slab, as a quantum harmonic oscillator. The prefactors haven't been checked against measurements, and an error of 0.1 eV in a barrier changes a rate 49-fold at 25 °C and 5.6-fold at 400 °C.", "hopping, in the easiest direction": {"prefactor": "2.1e12, 2.1e12, 2.1e12, 2.1e12 (from vibrations of 1.8, 1.9 and 4.1 THz at the site, and 1.7 and 4.0 THz across the saddle)", "note": "The barrier is under 3 kT from 25 °C in r²SCAN+rVV10, and from 250 °C in PBEsol and RPBE. The motion is then no longer by separate hops, and the rate is only a scale.", "r²SCAN+rVV10": "1.4e11, 2.4e11, 4.5e11, 6.3e11", "PBEsol": "3.1e10, 7.2e10, 1.9e11, 3.2e11", "RPBE": "1.7e10, 4.5e10, 1.4e11, 2.5e11", "fastest_over_slowest": "8.2, 5.4, 3.3, 2.5"}}, "routes_in_r²SCAN+rVV10": {"barrier for hopping, in the easiest direction": "Routes of this height span the whole plane. On the corrected potential one of them has 3 moves, of 1.9, 1.9 and 1.8 Å, and advances by (2.5, -4.4) Å."}, "sites_and_saddles_in_r²SCAN+rVV10": {"lowest site": {"place": "0.3 Å from a bridge", "nearest_neighbours_A": "2 Cu at 2.57, 1 Ge at 2.66", "height_over_the_clean_slab's_outermost_atom_A": 1.9, "most_displaced_atom_of_the_slab": "Cu, by 0.11 Å", "adatom's_Bader_charge_e": 0.43, "adatom's_Hirshfeld_moment_muB": 4.12, "cell's_moment_muB": 4.13, "change_in_the_work_function_eV": -0.9, "atoms_around_the_adatom_A": "Mo 0.00 0.00 0.00; Cu -0.94 -0.98 -2.19; Cu 0.38 1.31 -2.19; Ge 1.68 -0.96 -1.82; Cu -2.11 1.22 -2.00; Cu 0.38 -3.12 -2.09; Cu 2.90 1.24 -2.09; Ge -3.42 -0.94 -1.89; Ge -0.89 3.44 -1.89"}, "saddle of the hop": {"energy_over_the_lowest_site_eV": 0.069, "place": "0.4 Å from an hcp hollow (above an atom of the second layer)", "nearest_neighbours_A": "1 Cu at 2.54, 1 Cu at 2.69, 1 Cu at 2.70", "height_over_the_clean_slab's_outermost_atom_A": 1.92, "most_displaced_atom_of_the_slab": "Cu, by 0.15 Å", "adatom's_Bader_charge_e": 0.45, "adatom's_Hirshfeld_moment_muB": 4.3, "cell's_moment_muB": 4.38, "change_in_the_work_function_eV": -0.86, "adatom's_rough_share_of_the_motion_along_the_path": 0.84, "atoms_around_the_adatom_A": "Mo 0.00 0.00 0.00; Cu 0.02 -1.16 -2.26; Cu -1.24 1.10 -2.12; Cu 1.28 1.09 -2.11; Ge -2.48 -1.09 -1.82; Ge 2.53 -1.09 -1.83; Ge 0.02 3.28 -1.90; Cu -1.25 -3.29 -2.11; Cu 1.29 -3.28 -2.11"}, "other site 1": {"energy_over_the_lowest_site_eV": 0.018, "place": "0.2 Å from a bridge", "nearest_neighbours_A": "2 Cu at 2.57, 1 Ge at 2.67", "height_over_the_clean_slab's_outermost_atom_A": 1.9, "most_displaced_atom_of_the_slab": "Ge, by 0.12 Å", "adatom's_Bader_charge_e": 0.44, "adatom's_Hirshfeld_moment_muB": 4.13, "cell's_moment_muB": 4.2, "change_in_the_work_function_eV": -0.88, "atoms_around_the_adatom_A": "Mo 0.00 0.00 0.00; Cu -0.43 -1.26 -2.19; Cu 0.88 1.02 -2.19; Ge -1.71 1.00 -1.79; Cu 2.07 -1.19 -2.01; Cu -2.94 -1.21 -2.09; Cu -0.42 3.16 -2.09; Ge 0.85 -3.40 -1.88; Ge 3.38 0.98 -1.88"}}, "clean_surface": {"work_function_eV": {"r²SCAN+rVV10": 4.84, "PBEsol": 4.8, "RPBE": 4.52}, "top_layer's_d_band_centre_from_the_Fermi_level_eV": {"r²SCAN+rVV10": {"Cu": -2.83}}}, "free_atom": {"moment_muB": {"r²SCAN+rVV10": 6.0, "PBEsol": 6.0, "RPBE": 6.0}}, "run_times": ["r²SCAN+rVV10 relaxation of a bulk metal in our DFT code (1 atoms): 8 s on 8 vCPUs (AMD EPYC).", "r²SCAN+rVV10 relaxation of a clean slab in our DFT code (64 atoms): 292 s on 16 vCPUs (AMD EPYC).", "search for sites and paths on the learned potential PET-MAD-S v1.6.0 (65 atoms): 559 s on 8 vCPUs (AMD EPYC).", "r²SCAN+rVV10 single points that steer the search in our DFT code, 12 runs (65 atoms): 137 to 364 s each on 16 vCPUs (AMD EPYC, AMD EPYC 9755, Intel Xeon, Intel Xeon 6975P-C).", "search for sites and paths on the learned potential PET-OMat-S v1.0.0, corrected to the DFT points so far, 3 runs (65 atoms): 189 to 223 s each on 8 vCPUs (AMD EPYC, Intel Xeon).", "r²SCAN+rVV10 points that settle a minimum, and its search for lower states, in our DFT code, 2 runs (65 atoms): 256 to 307 s each on 16 vCPUs (AMD EPYC).", "r²SCAN+rVV10 points that settle a saddle, and its search for lower states, in our DFT code, 2 runs (65 atoms): 398 to 573 s each on 16 vCPUs (Intel Xeon, Intel Xeon 6975P-C).", "r²SCAN+rVV10 single point of a clean slab, with the search for lower states, in our DFT code (64 atoms): 397 s on 16 vCPUs (AMD EPYC).", "r²SCAN+rVV10 states of a free atom in our DFT code (1 atoms): 25 s on 8 vCPUs (AMD EPYC).", "r²SCAN+rVV10 single points for the adatom's vibrations in our DFT code, 2 runs (65 atoms): 351 to 495 s each on 16 vCPUs (AMD EPYC, Intel Xeon).", "PBEsol relaxation of a bulk metal in our DFT code (1 atoms): 7 s on 8 vCPUs (AMD EPYC).", "PBEsol relaxation of a clean slab in our DFT code, 2 runs (64 atoms): 28 to 260 s each on 16 vCPUs (AMD EPYC).", "PBEsol single point of a clean slab, with the search for lower states, in our DFT code (64 atoms): 277 s on 16 vCPUs (AMD EPYC).", "PBEsol states of a free atom in our DFT code (1 atoms): 10 s on 8 vCPUs (AMD EPYC).", "PBEsol points that settle a minimum, and its search for lower states, in our DFT code, 2 runs (65 atoms): 264 to 797 s each on 16 vCPUs (AMD EPYC, Intel Xeon).", "PBEsol points that settle a saddle, and its search for lower states, in our DFT code, 2 runs (65 atoms): 352 to 537 s each on 16 vCPUs (AMD EPYC, AMD EPYC 9R45).", "RPBE relaxation of a bulk metal in our DFT code (1 atoms): 6 s on 8 vCPUs (AMD EPYC).", "RPBE relaxation of a clean slab in our DFT code, 2 runs (64 atoms): 23 to 241 s each on 16 vCPUs (AMD EPYC).", "RPBE single point of a clean slab, with the search for lower states, in our DFT code (64 atoms): 219 s on 16 vCPUs (AMD EPYC).", "RPBE states of a free atom in our DFT code (1 atoms): 9 s on 8 vCPUs (AMD EPYC).", "RPBE points that settle a minimum, and its search for lower states, in our DFT code, 2 runs (65 atoms): 243 to 361 s each on 16 vCPUs (AMD EPYC).", "RPBE points that settle a saddle, and its search for lower states, in our DFT code, 2 runs (65 atoms): 331 to 520 s each on 16 vCPUs (AMD EPYC, Intel Xeon)."]}